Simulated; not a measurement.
{"formula": "RbTl2PaCl8", "space_group": "P2/m", "property": "band gap", "method": {"name": "HSE06, without phonons or spin–orbit coupling, but for the values that name the coupling", "program": "dft", "known_error": "In our three tests on gaps that end in an empty f level, HSE06 without spin–orbit coupling lay 0 to 1.1 eV above the measured optical gap."}, "notes": ["The change that spin–orbit coupling makes to the gap is from HSE06 made self-consistent with it.", "In our tests on five halides of Tl or Pb, HSE06's gap with the coupling was 0.4 to 1.0 eV narrower than the measured one.", "Coordinates of k are in the reciprocal axes of the conventional cell.", "The remaining notes are on the crystal's structure and ground state.", "Few compounds of Pa have been made, so a missing competing phase is likelier than usual."], "caution": "The crystal's structure or ground state is in some doubt; see the notes after the results.", "values": {"band_gap_eV": 2.43, "gap_type": "direct", "valence_top_at": "zone-boundary point k = (0.5, 0, −0.5)", "conduction_bottom_at": "zone-boundary point k = (0.5, 0, −0.5)", "least_direct_gap_eV": 2.43, "band_gap_with_spin_orbit_eV": 2.28, "gap_type_with_spin_orbit": "indirect, but nearly direct", "least_direct_gap_with_spin_orbit_eV": 2.3}, "structure": {"cell": {"a": 5.78, "b": 9.752, "c": 7.321, "beta": 105.94}, "sites": [["Rb", "1a", 0, 0, 0], ["Tl", "2l", 0.5, 0.223, 0.5], ["Pa", "1b", 0, 0.5, 0], ["Cl", "2m", 0.5686, 0, 0.2595], ["Cl", "2n", 0.428, 0.5, 0.2106], ["Cl", "4o", 0.069, 0.3071, 0.7808]], "relaxed_in": "r²SCAN+rVV10", "starting_structure": "a calculated one from the Alexandria database"}, "ground_state": {"method": "r²SCAN+rVV10", "program": "dft", "energy_above_hull_meV_per_atom": 74, "band_gap_eV": 1.37, "band_gap_with_spin_orbit_eV": 1.25, "magnetic_order": "none"}, "notes_on_the_results": {"notes": ["The valence bands are as high at a point near k = (0.21, 0, −0.35), to within 0.01 eV.", "The remaining notes are on the crystal's structure and ground state.", "The crystal's relaxation moved far from the starting structure.", "The crystal's strongest bonds, judged by their lengths, formed layers before its relaxation, and now form a three-dimensional network."]}, "run_times": {"this_property": ["HSE06 single point with band energies (12 atoms, 40 k-points, bands at 6 k-points): 1.8 min on 32 vCPUs (Intel Xeon).", "HSE06 single point with band energies (12 atoms, 12 k-points, bands at 4 k-points): 78 s on 16 vCPUs (Intel Xeon).", "HSE06+SOC single point with band energies (12 atoms, 12 k-points, bands at 4 k-points): 18 min on 16 vCPUs (Intel Xeon).", "Together these used 6.2 vCPU-hours."]}}